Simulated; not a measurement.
{"formula": "CsRb3KHg", "space_group": "P2_1/m", "property": "barrier to an atom's migration", "of": {"atom": "Rb", "mechanism": "interstitial", "path": "the easiest"}, "method": {"name": "a search for hops in the learned potential PET-OMat, which gave no path to be calculated in r²SCAN", "program": "UPET 0.3.1 and ASE 3.30", "known_error": "For self-interstitials in our tests, plain r²SCAN was within 0.06 eV of the measured barrier in four pure metals, and 0.8 eV above it in platinum."}, "notes": ["Within one search, any second potential only recalculates the energies, with no atom moved, and its figures aren't given here.", "The values leave out spin–orbit coupling."], "caution": "The crystal's structure or ground state is in some doubt; see the notes after the results.", "structure": {"cell": {"a": 11.872, "b": 5.309, "c": 15.168, "beta": 109.06}, "sites": [["Cs", "2e", 0.1654, 0.25, 0.2745], ["Rb", "2e", 0.1638, 0.25, 0.9435], ["Rb", "2e", 0.4917, 0.25, 0.8616], ["Rb", "2e", 0.6134, 0.25, 0.4138], ["K", "2e", 0.1037, 0.25, 0.6269], ["Hg", "2e", 0.7598, 0.25, 0.2096]], "relaxed_in": "r²SCAN", "starting_structure": "a calculated one from the Alexandria database"}, "values": {"barrier_eV": null}, "ground_state": {"method": "r²SCAN", "program": "dft", "energy_above_hull_meV_per_atom": 26, "magnetic_order": "antiferromagnetic", "kind_of_order_is_decided_in_this_method": false}, "notes_on_the_results": {"notes": ["No barrier is given, since in the learned potential PET-OMat the atoms round the interstitial rearrange too far for it to be followed from site to site, which can be a sign that the crystal itself is unstable. That rests on structures that the potential relaxed and DFT didn't.", "The remaining notes are on the crystal's structure and ground state.", "The magnetic order is undecided, since the lowest states are too close to rank with confidence. DFT often gives a metal weak moments that the real one lacks, so this one's may not be real."]}, "run_times": {"this_property": ["The learned potential PET-OMat, relaxations and nudged elastic bands for an interstitial's hops, unfinished (73 atoms): 24 s on 16 vCPUs (AMD EPYC)."]}}